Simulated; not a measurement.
{"formula": "BiOI", "space_group": "P4/nmm", "property": "the optical frequencies, with the atoms that move in each", "method": {"name": "lattice dynamics at Γ, starting from the crystal as relaxed in HSEsol", "program": "our DFT code", "run_in": "HSEsol", "as_run": ["Our DFT code calculated the vibrations at Γ by perturbation theory in HSEsol, for the relaxed crystal."], "in_general": "The harmonic frequencies at the zone centre of the primitive cell are calculated in the ground state's own method and magnetic order, for a metal or an insulator. They leave out the longitudinal shift, anharmonicity and the rest of the zone, so they can't show that a crystal is stable. Against 15 or more crystals' measurements, r²SCAN's and HSE06's highest frequency was typically 2 or 3% off, more if soft. Our DFT code gives the force constants, or VASP the forces on displaced atoms, from which our own scripts take them. The scripts impose the crystal's symmetry and the acoustic sum rule, and find the modes."}, "notes": ["Our DFT code calculated the vibrations at Γ by perturbation theory in HSEsol, for the relaxed crystal."], "structure": {"origin_choice": 2, "cell": {"a": 3.951, "c": 9.382}, "sites": [["Bi", "2c", 0.25, 0.25, 0.1288], ["O", "2a", 0.75, 0.25, 0], ["I", "2c", 0.25, 0.25, 0.6764]], "relaxed_in": "HSEsol", "starting_structure": "a measured one from the Crystallography Open Database"}, "values": {"lowest_optical_vibration_at_Γ_in_cm⁻¹": 49, "highest_vibration_at_Γ_without_the_longitudinal_shift_in_cm⁻¹": 469}, "notes_on_the_results": {"notes": ["Optical vibrations at Γ in cm⁻¹, each with the element that has the largest share of its kinetic energy: 49 (×2, 61% I), 57 (×2, 80% I), 66 (×2, 80% Bi), 85 (94% I), 99 (64% I), 160 (94% Bi), 249 (×2, 95% O), 374 (100% O), 411 (×2, 100% O), 469 (94% O). In a polar crystal these are the transverse frequencies.", "Each element's frequency in cm⁻¹, if one of its atoms moved in every primitive cell, all in step, with the other atoms held, as a root mean square over sites and directions: Bi 93, O 366 and I 69. That leaves out the forces between an atom and its own copies, the nearest 4.0 Å away, so an atom that moved alone could be far faster. The root mean square of all the frequencies at Γ, with the three acoustic ones as zero, is 222 cm⁻¹."]}, "run_times": {"this_calculation": ["Our DFT code, HSEsol DFPT Γ-point phonons with their ground state (6 atoms, 147 k-points): 11 min on 32 vCPUs (Intel Xeon)."]}}